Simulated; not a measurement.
{"formula": "Gd3NpO4Br4", "space_group": "Amm2", "property": "electric field gradients and quadrupole couplings", "method": {"name": "r²SCAN+rVV10", "program": "dft", "known_error": "In our tests on 74 crystals, none a known magnet or with a U, 83 quadrupole couplings lay typically 10% from the measured ones, but small ones can be far off, and in four salts with nearly degenerate d orbitals Fe's Mössbauer splittings were mostly 1.6 to 3 times too large."}, "notes": ["The gradients are for atoms at rest. Vzz is the tensor's principal value of largest size. A coupling is the size of eQVzz/h, for the isotope's tabulated quadrupole moment Q (Stone, IAEA, INDC(NDS)-0833, 2021). A site's number counts its element's sites in the structure's order.", "Spin–orbit coupling is left out, which can move the gradients at and beside Gd and Np. In our tests it moved some heavy elements' by next to nothing, and Bi's in Bi₂Se₃ by over half.", "The gradient at Gd1 and Gd2 is less sure than the known error says: in our tests on three metals, Gd's was 0.4 to 1.6 times the measured one.", "The gradients are those of the magnetic state, whose order, uneven filling of the orbitals or slight distortion can give a site a gradient or an asymmetry that the structure's symmetry forbids. Where it makes a site's atoms differ, the largest is given. An NQR line leaves out the hyperfine field of that order, which would split it.", "The remaining notes are on the crystal's structure and ground state.", "A partly filled 5f shell has several states in r²SCAN, and a calculation can end in one that is up to 0.1 eV per atom above the lowest, with another gap and another ranking of the magnetic orders.", "The ground state's moments on neptunium are the spins alone, without the orbital moments that spin–orbit coupling brings. The real moments on neptunium, and their order, may be quite different, or they may vanish.", "r²SCAN puts the filled 5f levels of neptunium too high and the empty ones too low, so the real gap may be much wider than r²SCAN's, as it was by 1.5 to 2 eV in our tests of three dioxides.", "With spin–orbit coupling a gap in r²SCAN+rVV10 is usually too narrow, so it needn't be nearer the real one than the gap without.", "r²SCAN+rVV10 can choose the wrong magnetic order, or give one to a crystal that really has none."], "caution": "Some of these results are doubtful; see the notes after them.", "values": {"sites": {"Gd1": {"Vzz_1e21_V_per_m2": 15.1, "asymmetry": 0.11, "isotope": "155Gd", "quadrupole_coupling_size_MHz": 464, "highest_NQR_line_MHz": 232}, "Gd2": {"Vzz_1e21_V_per_m2": 15.9, "asymmetry": 0.02, "isotope": "155Gd", "quadrupole_coupling_size_MHz": 488, "highest_NQR_line_MHz": 244}, "Np": {"Vzz_1e21_V_per_m2": null}, "O1": {"Vzz_1e21_V_per_m2": 0.55, "asymmetry": 0.16, "isotope": "17O", "quadrupole_coupling_size_MHz": 0.338, "highest_NQR_line_MHz": 0.101}, "O2": {"Vzz_1e21_V_per_m2": -0.68, "asymmetry": 0.94, "isotope": "17O", "quadrupole_coupling_size_MHz": 0.42, "highest_NQR_line_MHz": 0.112}, "O3": {"Vzz_1e21_V_per_m2": 0.59, "asymmetry": 0.8, "isotope": "17O", "quadrupole_coupling_size_MHz": 0.366, "highest_NQR_line_MHz": 0.1}, "Br1": {"Vzz_1e21_V_per_m2": -4.99, "asymmetry": 0.08, "Vzz_axis": "along c", "isotope": "79Br", "quadrupole_coupling_size_MHz": 37.2, "highest_NQR_line_MHz": 18.6}, "Br2": {"Vzz_1e21_V_per_m2": -7.66, "asymmetry": 0.01, "Vzz_axis": "along c", "isotope": "79Br", "quadrupole_coupling_size_MHz": 57.2, "highest_NQR_line_MHz": 28.6}, "Br3": {"Vzz_1e21_V_per_m2": -5.53, "asymmetry": 0.13, "Vzz_axis": "along c", "isotope": "79Br", "quadrupole_coupling_size_MHz": 41.3, "highest_NQR_line_MHz": 20.7}}}, "structure": {"cell": {"a": 3.911, "b": 7.833, "c": 15.884}, "sites": [["Gd", "2a", 0, 0, 0], ["Gd", "4e", 0.5, 0.2508, 0.144], ["Np", "2a", 0, 0, 0.4908], ["O", "2b", 0.5, 0, 0.0729], ["O", "2b", 0.5, 0, 0.5708], ["O", "4d", 0, 0.2507, 0.5718], ["Br", "2a", 0, 0, 0.2455], ["Br", "2a", 0, 0, 0.7418], ["Br", "4e", 0.5, 0.2407, 0.8983]], "relaxed_in": "r²SCAN+rVV10", "starting_structure": "a calculated one, made by putting other elements into a structure from the Materials Project or the Crystallography Open Database and relaxing it with the learned potential PET-OMat"}, "ground_state": {"method": "r²SCAN+rVV10", "program": "dft", "energy_above_hull_meV_per_atom": 0, "magnetic_order": "antiferromagnetic"}, "notes_on_the_results": {"notes": ["In 10²¹ V/m², Vzz comes out as +23.9 (asymmetry 0.08) at Np. That isn't given as a value, since the f shell may be partly filled, and this calculation can't be relied on for which of its orbitals are filled.", "By Löwdin's projections, Br1's p orbital along the axis of Vzz holds 1.83 electrons, and the two across it 1.80 each on average; Br2's p orbital along the axis of Vzz holds 1.84 electrons, and the two across it 1.80 each on average; Br3's p orbital along the axis of Vzz holds 1.83 electrons, and the two across it 1.78 each on average. These counts move charge from anions to cations, so they compare only between sites with like neighbours, and to about 0.03 electron. In our tests an imbalance of under 0.2 electron followed the gradient poorly.", "Where the asymmetry is near 1, Vzz's sign and axis say little.", "The remaining notes are on the crystal's structure and ground state.", "In its magnetic order, a distortion shifts atoms by up to 0.04 Å, which is averaged out in the structure that is given."]}, "run_times": {"this_property": ["r²SCAN+rVV10 single point with electric field gradients (24 atoms, 96 k-points, spin-polarised): 7.7 min on 16 vCPUs (Intel Xeon).", "r²SCAN+rVV10 single point (24 atoms, 96 k-points, spin-polarised): 5.5 min on 16 vCPUs (Intel Xeon).", "Together these used 3.5 vCPU-hours."]}}